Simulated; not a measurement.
{"formula": "Rb2CaThS4", "space_group": "P2/m", "property": "relaxed structure and formation energy", "method": {"name": "r²SCAN+rVV10", "program": "our DFT code"}, "notes": ["A learned potential took the relaxation's first steps, and DFT finished it. No distortion of lower symmetry was looked for, except any that an order of spins or orbitals brings, so the crystal may be unstable against one.", "The values with spin–orbit coupling rest on a further run, with no atom moved. All the others leave it out. In our tests on ThN and ThTe, the coupling raised the formation energy by 0.01 eV per atom in our DFT code, but by 0.06 and 0.03 in VASP.", "The hull is built from a list of measured and predicted phases of these elements, in the same method. Most of those were relaxed by a learned potential and then loosely by DFT, which in a few left the potential's cell as it was.", "In our tests the cohesive energies of Th to Cm missed by up to 1 eV per atom.", "A label such as Rb1 counts that element's sites, in the structure's order.", "The formation energy is relative to bcc Rb, fcc Ca, fcc Th and orthorhombic S₈.", "Our list of phases has no other structure of this formula, so none was compared.", "Thorium has no stable isotope, so this crystal is radioactive.", "The gap in r²SCAN+rVV10 is typically 20 to 30% too narrow, by our tests."], "structure": {"cell": {"a": 7.175, "b": 4.212, "c": 7.979, "beta": 107.66}, "sites": [["Rb", "1a", 0, 0, 0], ["Rb", "1e", 0.5, 0.5, 0], ["Ca", "1f", 0, 0.5, 0.5], ["Th", "1g", 0.5, 0, 0.5], ["S", "2m", 0.2423, 0, 0.6959], ["S", "2n", 0.2742, 0.5, 0.3016]], "relaxed_in": "r²SCAN+rVV10", "before_relaxation": {"source": "a calculated one from the Alexandria database", "space_group": "P2/m", "cell": {"a": 7.256, "b": 4.25, "c": 8.057, "beta": 107.72}, "sites": [["Rb", "1a", 0, 0, 0], ["Rb", "1e", 0.5, 0.5, 0], ["Ca", "1f", 0, 0.5, 0.5], ["Th", "1g", 0.5, 0, 0.5], ["S", "2m", 0.2431, 0, 0.6932], ["S", "2n", 0.2773, 0.5, 0.3042]]}}, "values": {"formation_energy_eV_per_atom": -2.081, "energy_above_hull_meV_per_atom": 6, "cohesive_energy_eV_per_atom": 4.9, "band_gap_eV": 2.65, "gap_is_direct": false, "least_direct_gap_eV": 2.74, "density_g_per_cm3": 4.13, "volume_Å3_per_atom": 28.72, "magnetic_order": "none", "formation_energy_with_spin_orbit_eV_per_atom": -2.081, "band_gap_with_spin_orbit_eV": 2.65, "least_direct_gap_with_spin_orbit_eV": 2.71, "dimensions_of_bonding": 3, "is_polar": false, "nearest_neighbours_Å": {"Th–S": 2.76, "Ca–S": 2.87, "Rb–S": 3.28}, "neighbours": {"Rb1": "6 S (4 at 3.35 and 2 at 3.39 Å) [RbS₆ octahedron, angles 78 to 102°]", "Rb2": "6 S (2 at 3.28 and 4 at 3.32 Å) [RbS₆ octahedron, angles 76 to 104°]", "Ca": "6 S (4 at 2.87 and 2 at 2.88 Å) [CaS₆ octahedron, angles 84 to 96°]", "Th": "6 S (2 at 2.76 and 4 at 2.83 Å) [ThS₆ octahedron, angles 84 to 96°]", "S1": "1 Th at 2.76 Å, 2 Ca at 2.87 Å and 3 Rb (2 at 3.32 and 1 at 3.39 Å)", "S2": "2 Th at 2.83 Å, 1 Ca at 2.88 Å and 3 Rb (1 at 3.28 and 2 at 3.35 Å)"}, "lowest_mixture_of_other_formulas": [{"formula": "Rb2ThS3", "space_group": "C2/m", "share_of_atoms": 0.75, "formation_energy_eV_per_atom": -1.954, "structure_is_from": "Alexandria"}, {"formula": "CaS", "space_group": "Fm-3m", "share_of_atoms": 0.25, "formation_energy_eV_per_atom": -2.485, "structure_is_from": "the Materials Project"}], "energy_above_that_mixture_meV_per_atom": 6}, "notes_on_the_results": {"notes": ["Through its 6 S, Ca shares edges with 2 Ca and 4 Th. Through its 6 S, Th shares edges with 4 Ca and 2 Th. That count leaves out Rb.", "No moments survive from a start with parallel spins.", "The band gap is indirect, from the zone-boundary point k = (0.5, 0, −0.5) to Γ. The least direct gap lies at Γ. Here k is in the reciprocal axes of the conventional cell."], "on_the_method": {"known_error": "On compounds with a large volume per atom in our tests, it missed measured formation enthalpies by 0.06 eV per atom and volumes by 1.7% on average. Its competing phases and elements may have used any of our builds. Put on one zero, their energies agreed within 0.13 meV per atom in nine of ten, but about one magnetic run in fifty ended in another state."}}, "run_times": {"relaxation_and_ground_state": ["The learned potential PET-MAD, first guess at the structure, which DFT may not use (8 atoms): 15 s on 4 vCPUs (AMD EPYC).", "Our DFT code, r²SCAN+rVV10 single point, 3 runs (8 atoms): from 8 s (32 k-points) to 13 s (168 k-points) on 4 vCPUs (Intel Xeon), summing to 32 s.", "Our DFT code, r²SCAN+rVV10 relaxation (8 atoms, 36 k-points, 5 steps): 12 s on 4 vCPUs (Intel Xeon).", "Our DFT code, r²SCAN+rVV10 single point with band energies (8 atoms, 48 k-points, bands at 96 k-points): 14 s on 16 vCPUs (Intel Xeon).", "Our DFT code, r²SCAN+rVV10 single point with band energies (8 atoms, 48 k-points, bands at 21 k-points): 12 s on 4 vCPUs (Intel Xeon).", "Our DFT code, r²SCAN+rVV10+SOC single point with band energies (8 atoms, 32 k-points, bands at 12 k-points): 12 s on 16 vCPUs (Intel Xeon).", "Together these used 12 vCPU-minutes."]}}